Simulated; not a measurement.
{"material": "amorphous Hf₅₀Si₃₀Zr₁₃La₇ oxide", "family": "amorphous high-κ oxides", "design": {"base": "Hf", "second": "La", "second_percent": 7, "third": "Zr", "third_percent": 13, "fourth": "Si", "fourth_percent": 30, "nitrogen": 0}, "nominal_atomic_percent": {"Hf": 16.86, "La": 2.36, "O": 66.27, "Si": 10.12, "Zr": 4.38}, "method": "One cell of this glass, which learned potentials quenched from the melt and DFT then relaxed. One cell's values scatter about the glass's. Springs kept the hot anions from pairing. So fast a quench leaves more disorder than a real glass has, and the composition may really crystallise or unmix. VASP then calculated the cells in r²SCAN+rVV10 at one k-point, without spin. A cell counts as relaxed if no force is over 0.15 eV/Å. A learned potential proposes how the ions follow a strain or a field, and directions in which it slides are pinned. That can leave one cell's modulus a fifth too high. The moduli are Voigt's averages, an upper bound. Neighbours are counted within 1.32 times the cation's usual distance to its three nearest anions, and their means are over the cations. The mean bond length averages each kind of bond's median. The formation energy is from the elements' crystals and molecules, whose runs had their own cutoff and k-meshes, with no correction. The electrons' responses are plain r²SCAN's. The spectrum is of independent electrons on a finer mesh, with the empty bands raised by HSE06's shift. Tauc's line is fitted where α is 30,000 to 200,000 per cm, and no gap is given where it ends well below the cells' lowest transitions. The index is at 633 nm, from ε∞ in a finite field, with that spectrum's dispersion.", "check_against_measurements": {"summary": "Against measurements on dense films and bulk glasses of oxides and oxynitrides, this method's mean error, and its root-mean-square error in a change, were: density 1% low and 5% (45 cases); Young's modulus 18% low and 21% (29 cases); index 1% high and 3% (34 cases); dielectric constant κ 3% low and 37% (76 cases); Tauc gap 13% low and 23% (31 cases, and 1 with no value). Over amorphous materials of all sorts, they were 1% high and 2% for 50 bond lengths, and 1% high and 13% for 53 coordination numbers. No formation energy or thermal conductivity was compared.", "properties": {"density": {"bar": "met", "least_change_taken_as_resolved": "12%"}, "Young's modulus": {"bar": "missed, with an error in a change of 21% (23% among films), against a bar of 11% and 64% for predicting no change", "least_change_taken_as_resolved": "26%"}, "refractive index": {"bar": "missed, with an error in a change of 4.1% among films, against a bar of 3.5% and 19% for predicting no change", "least_change_taken_as_resolved": "7%"}, "dielectric constant κ": {"bar": "missed, with an error in a change of 37% (45% among films), against a bar of 15% and 90% for predicting no change", "least_change_taken_as_resolved": "57%"}, "Tauc gap": {"bar": "missed, with an error in a change of 23%, against a bar of 9% and 39% for predicting no change", "least_change_taken_as_resolved": "26%"}, "mean bond length": {"bar": "missed, with an error in a change of 2.7% among films, against a bar of 2% and 22% for predicting no change", "least_change_taken_as_resolved": "4%"}, "mean coordination number": {"bar": "missed, with an error in a change of 13% (15% among films), against a bar of 10% and 69% for predicting no change", "least_change_taken_as_resolved": "17%"}}}, "atoms_in_the_cell": {"Hf": 16, "La": 4, "O": 66, "Si": 10, "Zr": 4}, "density_g_per_cm3": 6.603, "youngs_modulus_gpa": 111.532, "mean_coordination": 5.735, "mean_bond_length_angstrom": 2.089, "formation_energy_ev_per_atom": -3.502, "static_dielectric_constant": 15.391, "refractive_index": 1.941, "tauc_gap_ev": 5.58, "bulk_modulus_gpa": 99.288, "shear_modulus_gpa": 42.479, "electronic_dielectric_constant": 3.673, "hse06_gap_between_levels_at_gamma_ev": 5.414, "failures": [], "structure_from_the_learned_potential": {"cubic_cell_side_angstrom": 10.937, "positions_angstrom": {"Hf": [[1.954, 8.687, 3.943], [8.96, 0.774, 0.919], [6.71, 7.415, 7.067], [1.668, 1.703, 1.145], [7.45, 2.166, 5.184], [4.966, 5.185, 1.013], [6.245, 9.069, 10.207], [1.001, 9.486, 0.952], [10.392, 0.48, 4.173], [2.988, 3.099, 9.345], [9.095, 4.689, 7.215], [3.557, 5.879, 6.746], [5.962, 3.824, 7.95], [0.959, 6.022, 2.119], [3.43, 10.506, 9.747], [2.797, 6.861, 10.176]], "La": [[2.049, 3.179, 4.717], [6.608, 9.63, 3.538], [7.396, 5.469, 3.934], [10.357, 6.996, 9.535]], "O": [[6.193, 0.752, 4.511], [0.024, 0.382, 1.13], [0.603, 7.056, 4.191], [3.642, 1.215, 8.201], [5.055, 3.273, 1.516], [5.607, 0.687, 1.982], [5.648, 5.709, 7.22], [0.479, 1.76, 5.609], [1.513, 2.845, 7.891], [3.136, 9.787, 0.828], [5.698, 8.872, 1.327], [5.156, 2.999, 9.598], [8.037, 9.894, 0.443], [7.881, 7.494, 10.935], [3.257, 6.967, 4.77], [5.443, 10.878, 10.044], [8.898, 0.826, 5.382], [1.557, 5.272, 5.966], [3.896, 8.969, 3.175], [4.797, 10.485, 6.654], [7.084, 5.405, 1.629], [0.402, 0.492, 7.746], [7.57, 1.9, 10.937], [6.951, 8.818, 8.424], [6.23, 3.308, 3.954], [3.358, 1.46, 10.823], [0.023, 9.772, 5.25], [5.092, 5.884, 3.021], [9.597, 2.82, 1.122], [9.824, 1.082, 9.847], [10.417, 4.791, 8.79], [8.379, 6.476, 7.764], [1.634, 7.903, 2.075], [6.167, 5.665, 10.306], [2.657, 9.586, 8.065], [4.533, 7.895, 6.919], [3.85, 4.076, 7.719], [8.774, 3.147, 3.756], [4.337, 8.533, 9.806], [7.846, 3.789, 8.82], [2.538, 9.339, 5.761], [1.06, 5.978, 0.187], [10.182, 8.391, 0.85], [1.296, 3.029, 10.754], [5.904, 2.033, 6.903], [7.486, 3.993, 6.215], [9.817, 2.687, 7.558], [2.568, 5.127, 2.885], [8.877, 0.168, 2.821], [8.167, 8.113, 2.607], [2.893, 2.108, 2.711], [10.37, 4.861, 2.634], [2.513, 6.49, 8.294], [3.992, 4.592, 5.029], [3.88, 7.105, 1.05], [3.485, 4.885, 10.53], [10.454, 9.471, 8.804], [6.975, 7.668, 5.145], [0.252, 2.292, 3.028], [1.352, 10.928, 10.135], [1.174, 10.264, 3.01], [3.766, 1.677, 5.398], [9.904, 5.45, 5.528], [1.441, 8.323, 10.256], [0.254, 7.421, 6.849], [8.991, 5.218, 10.782]], "Si": [[4.117, 8.66, 1.596], [8.6, 8.499, 1.143], [3.758, 5.72, 3.891], [7.565, 5.851, 0.163], [0.351, 6.295, 5.627], [0.313, 2.057, 7.199], [9.931, 3.304, 2.649], [10.893, 0.036, 9.263], [3.747, 9.28, 6.857], [4.484, 1.174, 6.776]], "Zr": [[5.619, 1.744, 0.215], [9.475, 3.353, 9.887], [0.729, 9.359, 7.003], [4.911, 1.961, 3.343]]}}, "structure_relaxed_by_dft": {"cubic_cell_side_angstrom": 10.875, "positions_angstrom": {"Hf": [[2.137, 8.399, 3.885], [8.866, 0.817, 0.992], [6.677, 7.425, 7.006], [1.607, 1.962, 1.139], [7.235, 2.075, 5.442], [4.955, 5.104, 0.961], [6.208, 9.152, 10.079], [0.968, 9.436, 1.136], [10.143, 0.412, 4.114], [2.93, 3.082, 9.168], [9.038, 4.66, 7.169], [3.601, 5.841, 6.744], [6.032, 3.92, 8.162], [0.861, 5.843, 2.13], [3.271, 10.396, 9.759], [2.738, 6.806, 10.183]], "La": [[1.976, 3.203, 4.73], [6.552, 9.628, 3.552], [7.518, 5.672, 3.736], [10.32, 7.029, 9.442]], "O": [[5.982, 0.723, 4.666], [0.118, 0.644, 1.57], [0.666, 6.905, 4.169], [3.518, 1.225, 8.238], [4.894, 3.271, 1.675], [5.305, 0.644, 2.153], [5.651, 5.723, 7.235], [0.493, 1.543, 5.484], [1.626, 2.874, 7.462], [3.104, 9.719, 0.905], [5.733, 8.916, 1.254], [5.09, 2.977, 9.675], [7.989, 9.849, 0.366], [7.797, 7.432, 10.76], [3.409, 6.857, 4.788], [5.279, 0.015, 9.997], [8.682, 0.778, 5.375], [1.655, 5.266, 5.968], [3.999, 8.795, 3.136], [4.662, 10.452, 6.681], [7.03, 5.315, 1.426], [0.465, 0.52, 7.827], [7.32, 1.786, 0.405], [6.907, 8.886, 8.292], [6.579, 3.128, 3.867], [3.193, 1.521, 10.795], [10.465, 9.724, 5.382], [5.201, 5.84, 2.974], [9.548, 2.889, 0.95], [9.677, 1.006, 9.905], [10.523, 4.876, 8.569], [8.33, 6.458, 7.696], [1.687, 7.713, 2.009], [6.19, 5.442, 10.009], [2.549, 9.539, 8.05], [4.486, 7.883, 6.887], [3.92, 4.063, 7.704], [9.709, 2.486, 3.539], [4.297, 8.529, 9.755], [7.967, 3.681, 8.811], [2.413, 9.242, 5.718], [0.984, 5.903, 0.193], [10.084, 8.429, 0.871], [1.054, 2.936, 10.244], [5.827, 2.028, 7.068], [7.405, 3.98, 6.251], [9.861, 2.659, 7.487], [2.665, 5.211, 2.823], [8.659, 10.777, 2.78], [8.019, 7.922, 2.515], [2.768, 1.981, 2.804], [9.761, 5.113, 2.587], [2.555, 6.466, 8.283], [4.064, 4.425, 4.918], [4.01, 7.044, 0.969], [3.401, 4.807, 10.498], [10.297, 9.415, 8.734], [6.956, 7.639, 5.076], [0.808, 3.622, 2.188], [1.181, 10.815, 10.281], [1.004, 9.894, 3.192], [3.703, 1.751, 5.468], [9.926, 5.306, 5.468], [1.44, 8.308, 10.266], [0.234, 7.344, 6.823], [9.05, 5.234, 10.589]], "Si": [[4.181, 8.602, 1.533], [8.477, 8.431, 1.081], [3.871, 5.623, 3.843], [7.563, 5.754, 10.846], [0.391, 6.214, 5.636], [0.374, 1.975, 7.053], [10.035, 3.515, 2.368], [10.758, 0.001, 9.274], [3.626, 9.232, 6.848], [4.399, 1.203, 6.837]], "Zr": [[5.384, 1.697, 0.372], [9.83, 3.401, 9.759], [0.584, 9.326, 6.915], [4.846, 2.014, 3.484]]}}, "run_times": ["melt and quench on the learned potential PET-MAD-S 1.6 (with VASP's single points, to correct its pressure), 6 runs (98 to 101 atoms): 8,227 to 9,980 s each on 4 vCPUs (AMD EPYC).", "r²SCAN+rVV10 relaxation in VASP, 6 runs (98 to 101 atoms): 385 to 4,914 s each on 16 vCPUs (AMD EPYC, Intel Xeon).", "r²SCAN response to a field in VASP, 4 runs (98 to 101 atoms): 2,502 to 3,749 s each on 16 vCPUs (AMD EPYC).", "r²SCAN+rVV10 force constants in VASP, 4 runs (98 to 101 atoms): 456 to 1,008 s each on 16 vCPUs (AMD EPYC, Intel Xeon).", "r²SCAN+rVV10 elastic constants in VASP, 6 runs (98 to 101 atoms): 918 to 4,408 s each on 16 vCPUs (AMD EPYC).", "HSE06 levels in VASP, 4 runs (98 to 101 atoms): 261 to 571 s each on 16 vCPUs (AMD EPYC).", "r²SCAN optical spectrum in VASP, 4 runs (98 to 101 atoms): 551 to 1,232 s each on 16 vCPUs (AMD EPYC, Intel Xeon)."]}